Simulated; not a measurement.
{"formula": "InGaTeO6", "space_group": "P-31c", "property": "effective masses", "method": {"name": "r²SCAN without spin–orbit coupling or phonons, as the bare bands' conductivity masses, averaged over each edge's carriers at 300 K", "program": "The DFT code and BoltzTraP2 26.3.1", "known_error": "We have no test on bands as narrow as its holes', whose masses depend strongly on the functional, and whose real carriers often hop as small polarons, while in our tests the electrons' masses of 12 semiconductors were 8% off HSE06's."}, "notes": ["A carrier's mass is the harmonic mean over directions.", "The distance to the next band is the least at one k-point, among the states within 0.1 eV of the edge.", "Coordinates of k are in the reciprocal axes of the conventional cell.", "The remaining notes are on the crystal's structure and ground state.", "The gap of an oxide of Zn, Cd, In or tetravalent Sn in r²SCAN is often half the real one."], "caution": "Some of these results are doubtful; see the notes after them.", "values": {"electron_mass_mₑ": 0.26, "electron_masses_by_direction_mₑ": {"in the ab plane": 0.25, "along c": 0.27}, "electron_density_of_states_mass_mₑ": 0.25, "effective_density_of_conduction_states_at_300_K_per_cm3": 3.2e+18, "conduction_bottom_at": "Γ", "distance_to_the_next_conduction_band_eV": 2.19, "hole_mass_mₑ": 6.7, "hole_masses_by_direction_mₑ": {"in the ab plane": 15, "along c": 3.2}, "hole_density_of_states_mass_mₑ": 18, "effective_density_of_valence_states_at_300_K_per_cm3": 2e+21, "valence_top_at": "near k = (0.63, −0.29, 0.33)", "distance_to_the_next_valence_band_eV": 0.0}, "structure": {"cell": {"a": 5.081, "c": 9.195}, "sites": [["In", "2b", 0, 0, 0], ["Ga", "2c", "1/3", "2/3", 0.25], ["Te", "2d", "2/3", "1/3", 0.25], ["O", "12i", 0.0073, 0.36, 0.6351]], "relaxed_in": "r²SCAN", "starting_structure": "a calculated one from the Alexandria database"}, "ground_state": {"method": "r²SCAN", "program": "dft", "energy_above_hull_meV_per_atom": 14, "magnetic_order": "none"}, "notes_on_the_results": {"notes": ["HSE06 puts the valence top at M, so the holes' masses may differ from these."]}, "run_times": {"this_property": ["r²SCAN single point with band energies, 3 runs (18 atoms, 48 k-points): from 7 s (bands at 1 k-point) to 13 s (bands at 40 k-points) on 4 vCPUs (AMD EPYC), summing to 29 s.", "r²SCAN single point with band energies, 4 runs (18 atoms, 48 k-points): from 12 s (bands at 243 k-points) to 19 s (bands at 320 k-points) on 16 vCPUs (AMD EPYC), summing to 63 s.", "BoltzTraP2, band interpolation and Boltzmann transport (18 atoms, 7 bands, 505 irreducible k-points): 37 s on 4 vCPUs (AMD EPYC).", "Together these used 21 vCPU-minutes."]}}